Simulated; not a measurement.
{"formula": "ScBe3As3", "space_group": "R-3", "property": "electric field gradients and quadrupole couplings", "method": {"name": "r²SCAN", "program": "dft", "known_error": "In our tests on 74 crystals, 83 quadrupole couplings of various elements lay typically 10% from the measured ones, and within 25% four times in five, though small ones can be far off."}, "notes": ["The gradients are for atoms at rest. Vzz is the tensor's principal value of largest size. A coupling is the size of eQVzz/h, for the isotope's tabulated quadrupole moment Q (Stone, IAEA, INDC(NDS)-0833, 2021)."], "caution": "The crystal's structure or ground state is in some doubt; see the notes after the results.", "structure": {"cell": {"a": 6.52, "c": 18.899}, "sites": [["Sc", "6c", 0, 0, 0.1662], ["Be", "18f", -0.0005, 0.3295, 0.9571], ["As", "18f", 0.0016, 0.3319, 0.4133]], "relaxed_in": "r²SCAN", "starting_structure": "a calculated one from the Alexandria database"}, "values": {"sites": {"Sc": {"Vzz_1e21_V_per_m2": -0.018, "asymmetry": 0.0, "isotope": "45Sc", "quadrupole_coupling_size_MHz": 0.095, "highest_NQR_line_MHz": 0.02}, "Be": {"Vzz_1e21_V_per_m2": -0.127, "asymmetry": 0.09, "isotope": "9Be", "quadrupole_coupling_size_MHz": 0.163, "highest_NQR_line_MHz": 0.082}, "As": {"Vzz_1e21_V_per_m2": -2.35, "asymmetry": 0.37, "Vzz_axis": "at right angles to c", "isotope": "75As", "quadrupole_coupling_size_MHz": 17.7, "highest_NQR_line_MHz": 9.02}}}, "ground_state": {"method": "r²SCAN", "program": "dft", "energy_above_hull_meV_per_atom": 0, "magnetic_order": "none"}, "notes_on_the_results": {"notes": ["By Löwdin's projections, As's p orbital along the axis of Vzz holds 1.26 electrons, and the two across it 1.25 each on average. These counts move charge from anions to cations, so they compare only between sites with like neighbours, and to about 0.03 electron. In our tests an imbalance of under 0.2 electron followed the gradient poorly.", "The remaining notes are on the crystal's structure and ground state.", "In r²SCAN, a gap as narrow as this crystal's is often half the real one, or less."]}, "run_times": {"this_property": ["r²SCAN single point with electric field gradients (14 atoms, 196 k-points): 11 s on 4 vCPUs (Intel Xeon).", "r²SCAN single point (14 atoms, 196 k-points): 22 s on 4 vCPUs (Intel Xeon).", "Together these used 2.2 vCPU-minutes."]}}